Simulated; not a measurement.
{"formula": "Y2NiSn4", "space_group": "Amm2", "property": "optical response and colour of a metal", "method": {"name": "r²SCAN", "program": "dft", "known_error": "In our tests on 21 metals, its reflectance near 633 nm missed the measured one by 4 percentage points in the median, but by 19 to 28 in copper, TiN and AuAl₂, and in an earlier test by 38 in VN."}, "notes": ["The spectrum is that of independent particles, without local fields or spin–orbit coupling. The free electrons' damping isn't calculated, but taken as 0.1 eV. The transitions between bands are smeared by 0.1 eV, and their lifetimes, which would smooth peaks and dips, are left out.", "A reflectance is a flat surface's at normal incidence, and the colour is that of its mirror reflection in daylight. They and ε are means over polarisations. The film is free-standing and has that mean ε, and the sunlight is AM1.5G. The sphere is far smaller than the wavelength, and a value for a range is a mean over photon energy.", "The lowest plasmon is taken as the first energy at which ε₁ rises through zero with an ε₂ under 2, or under 5 if that zero is sharp. The strongest peak of energy loss can lie far higher. Over 8 eV ε₁ often grazes zero, so the plasmon can be many eV wide, and another zero could have counted. Its energy hasn't been tested against measurement."], "caution": "The crystal's structure or ground state is in some doubt; see the notes after the results.", "structure": {"cell": {"a": 4.396, "b": 4.385, "c": 17.354}, "sites": [["Y", "2a", 0, 0, 0], ["Y", "2b", 0.5, 0, 0.2107], ["Ni", "2a", 0, 0, 0.7928], ["Sn", "2a", 0, 0, 0.3641], ["Sn", "2a", 0, 0, 0.6517], ["Sn", "2b", 0.5, 0, 0.5429], ["Sn", "2b", 0.5, 0, 0.8631]], "relaxed_in": "r²SCAN", "starting_structure": "a guess, made by putting other elements into another crystal's structure, and relaxing or resizing it with learned potentials"}, "values": {"unscreened_plasma_energy_of_free_electrons_eV": 3.98, "least_unscreened_plasma_energy_over_polarisations_eV": 2.95, "polarisation_of_plasmon_and_onset": "along a", "lowest_plasmon_eV": 13.97, "interband_onset_eV": null, "reflectance_percent": {"450 nm": 50, "550 nm": 53, "633 nm": 56, "650 nm": 56}, "permittivity_at_633_nm": {"ε1": 0.98, "ε2": 24}, "interband_ε2": {"0.5 eV": 53, "0.75 eV": 33, "1 eV": 25, "1.25 eV": 21, "1.5 eV": 23, "2 eV": 23, "3 eV": 16, "5 eV": 9.1}, "colour_CIELAB": {"L*": 78, "a*": 1, "b*": 3, "C*": 3}, "sunlight_absorbed_by_an_opaque_piece_percent": 44, "daylight_through_a_10_nm_film_percent": 22, "width_of_hyperbolic_range_eV": 0.0, "absorption_of_a_small_sphere_in_water_um2_per_um3": {"400 to 700 nm": 14, "700 to 1350 nm": 5.5}, "mean_interband_ε2_from_800_to_2500_nm": 28}, "ground_state": {"method": "r²SCAN", "program": "dft", "energy_above_hull_meV_per_atom": 27, "magnetic_order": "none"}, "notes_on_the_results": {"notes": ["The free electrons' plasma energy is 3.98 eV (4.6 along a, 4.2 along b and 2.9 along c). The plasmon is given for light polarised along a, where the crystal conducts best. That polarisation's ε₁ first rises through zero at 1.06 eV, but with an ε₂ of 26 that is too damped to count as a plasmon. The lowest zero that is sharp, or has little loss, is the plasmon at 13.97 eV.", "For light polarised along a, the ε₂ of the transitions between bands is already over 1 at 0.3 eV, the lowest energy that is looked at, so no onset is given. A clear window, in which it stays under 1 just above the plasmon, is looked for only where the plasmon lies under 5 eV.", "At 633 nm, by axis, ε is 1.4 + 27i along a, −0.47 + 23i along b and 2.1 + 22i along c. Depending on the polarisation, it reflects 57% along a, 57% along b and 53% along c, a contrast of 4 points.", "The absorption of a small sphere of it in water has no strong, clear peak between 0.5 and 5 eV, but rises to 59 μm² per μm³ by 5 eV. The sphere's plasmon needs ε₁ near −3.5 and a small ε₂.", "From 1.95 eV to 3.32 eV, ε₁ is negative for one polarisation and positive for another, and that is the widest of several such stretches. But to count as hyperbolic it has to be larger in size than ε₂ in both, and no such range is 0.05 eV wide. Within that stretch it comes nearest at 2.84 eV, where ε is 0.07 + 17i along a, 3.9 + 17i along b and −2.0 + 16i along c.", "The remaining notes are on the crystal's structure and ground state.", "Another structure of this formula, one built by analogy in space group Pnma, lies 17 meV per atom below the crystal."]}, "run_times": {"this_property": ["r²SCAN single point with independent-particle optics (7 atoms, 384 k-points, 192-point k-mesh for the optics, 112 bands, k·p interpolation between the k-points): 1.8 min on 4 vCPUs (AMD EPYC)."]}}